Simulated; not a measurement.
{"formula": "CsSrGaS3", "space_group": "Cmcm", "property": "band gap", "method": {"name": "HSE06, without phonons or spin–orbit coupling, but for the values that name the coupling", "program": "dft", "known_error": "In our tests on 150 semiconductors to which it gave 1 to 4 eV, HSE06 missed the measured gap by 0.3 eV on average, and was up to about 1 eV too narrow in ionic ones."}, "structure": {"cell": {"a": 4.076, "b": 15.369, "c": 11.512}, "sites": [["Cs", "4c", 0, 0.2667, 0.25], ["Sr", "4a", 0, 0, 0], ["Ga", "4c", 0, 0.55, 0.25], ["S", "4c", 0, 0.9574, 0.25], ["S", "8f", 0, 0.3765, 0.5838]], "relaxed_in": "r²SCAN+rVV10", "starting_structure": "a calculated one from the Open Quantum Materials Database"}, "values": {"band_gap_eV": 2.83, "gap_type": "direct", "valence_top_at": "Γ", "conduction_bottom_at": "Γ", "least_direct_gap_eV": 2.83, "band_gap_with_spin_orbit_eV": 2.82}, "ground_state": {"method": "r²SCAN+rVV10", "program": "dft", "energy_above_hull_meV_per_atom": 82, "band_gap_eV": 2.12, "magnetic_order": "none"}, "notes_on_the_results": {"notes": ["The gap with spin–orbit coupling is HSE06's, less the 0.01 eV that the coupling takes from the gap in r²SCAN on this structure."]}, "run_times": {"this_property": ["HSE06 single point with band energies (12 atoms, 24 k-points, bands at 2 k-points): 25 s on 16 vCPUs (Intel Xeon).", "r²SCAN single point, 2 runs (12 atoms): 6 s (24 k-points) and 11 s (120 k-points) on 4 vCPUs (Intel Xeon).", "r²SCAN single point with band energies (12 atoms, 24 k-points, bands at 56 k-points): 10 s on 16 vCPUs (Intel Xeon).", "r²SCAN single point with band energies (12 atoms, 24 k-points, bands at 4 k-points): 7 s on 4 vCPUs (Intel Xeon).", "r²SCAN+SOC single point with band energies (12 atoms, 24 k-points, with a search for the band edges over many further k-points): 18 s on 16 vCPUs (Intel Xeon).", "Together these used 16 vCPU-minutes.", "Of these, the runs added for a study of the band edges with spin–orbit coupling (methods run: r²SCAN, r²SCAN+SOC) used 9.1 vCPU-minutes.", "A calculation may also rest on runs that weren't added for it."]}}